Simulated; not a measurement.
{"material": "amorphous Ge₄₂Te₃₅Se₂₃", "family": "selector and phase-change alloys", "design": {"base": "Ge", "second": "Te", "second_percent": 35, "third": "Se", "third_percent": 23, "fourth": null, "fourth_percent": 0}, "nominal_atomic_percent": {"Ge": 42.0, "Se": 23.0, "Te": 35.0}, "method": "One cell of this glass, which learned potentials quenched from the melt and DFT then relaxed. One cell's values scatter about the glass's. The melts were cooled under a load, which was chosen to bring six trial glasses near their measured densities. So fast a quench leaves more disorder than a real glass has, and the composition may really crystallise or unmix. VASP then calculated the cells in r²SCAN+rVV10 at one k-point, without spin. A cell counts as relaxed if no force is over 0.15 eV/Å. A learned potential proposes how the ions follow a strain or a field, and directions in which it slides are pinned. That can leave one cell's modulus a fifth too high. The moduli are Voigt's averages, an upper bound. Neighbours are counted within 0.4 Å of the sum of their covalent radii but not across four-membered rings, and their means are over the atoms. The mean bond length averages each kind of bond's median. The formation energy is from the elements' crystals and molecules, whose runs had their own cutoff and k-meshes, with no correction. The electrons' responses are plain r²SCAN's. The spectrum is of independent electrons on a finer mesh, with the empty bands raised by HSE06's shift. Tauc's line is fitted where α is 100,000 to 400,000 per cm. The index is at 1550 nm, from that spectrum alone. The index leaves out the defects' absorption, below the Tauc gap or under 0.25 eV in r²SCAN. A nearly gapless cell's index can be a fifth from the others'.", "check_against_measurements": {"summary": "Against measurements on chalcogenide films and glasses, this method's mean error, and its root-mean-square error in a change, were: density 3% low and 4% (32 cases, and 1 with no value); Young's modulus 14% low and 20% (32 cases); index 7% high and 11% (18 cases); dielectric constant κ 4% high and 24% (8 cases, and 2 with no value); Tauc gap 22% low and 29% (27 cases). Over amorphous materials of all sorts, they were 1% high and 2% for 50 bond lengths, and 1% high and 13% for 53 coordination numbers. Between like materials the Tauc gap did no better than predicting no change. There were too few cases to judge dielectric constant κ. No formation energy or thermal conductivity was compared.", "properties": {"density": {"bar": "met", "least_change_taken_as_resolved": "10%"}, "Young's modulus": {"bar": "missed, with an error in a change of 20%, against a bar of 13% and 44% for predicting no change", "least_change_taken_as_resolved": "22%"}, "refractive index": {"bar": "missed, with an error in a change of 11%, against a bar of 3.5% and 22% for predicting no change", "least_change_taken_as_resolved": "13%"}, "mean bond length": {"bar": "missed, with an error in a change of 2.7% among films, against a bar of 2% and 22% for predicting no change", "least_change_taken_as_resolved": "4%"}, "mean coordination number": {"bar": "missed, with an error in a change of 13% (15% among films), against a bar of 10% and 69% for predicting no change", "least_change_taken_as_resolved": "17%"}}, "failed": {"Tauc gap, between like materials": "an error in a change of 29%, against a bar of 9% and 24% for predicting no change"}}, "atoms_in_the_cell": {"Ge": 42, "Se": 23, "Te": 35}, "density_g_per_cm3": 5.108, "youngs_modulus_gpa": 22.899, "mean_coordination": 2.84, "mean_bond_length_angstrom": 2.613, "formation_energy_ev_per_atom": -0.024, "bulk_modulus_gpa": 18.118, "shear_modulus_gpa": 8.88, "failures": [], "structure_from_the_learned_potential": {"cubic_cell_side_angstrom": 14.476, "positions_angstrom": {"Ge": [[9.91, 12.083, 11.795], [2.165, 4.549, 14.46], [7.93, 9.086, 13.211], [4.216, 9.847, 11.543], [10.14, 7.129, 10.525], [3.421, 10.311, 2.895], [6.961, 2.587, 14.075], [0.069, 10.952, 0.037], [12.031, 8.428, 3.5], [6.525, 13.651, 12.603], [9.611, 7.757, 8.041], [13.239, 14.352, 9.783], [13.624, 5.369, 1.733], [6.648, 7.861, 10.004], [1.005, 3.66, 10.525], [12.894, 12.024, 8.616], [13.419, 9.115, 9.697], [4.242, 11.623, 9.551], [2.487, 0.82, 9.045], [1.706, 9.387, 11.814], [5.498, 0.851, 7.202], [9.238, 14.421, 14.318], [11.852, 1.904, 7.395], [3.064, 6.923, 5.458], [10.495, 11.869, 4.615], [11.345, 14.428, 4.768], [4.006, 3.003, 12.089], [5.478, 11.187, 0.315], [14.397, 11.5, 4.589], [12.48, 11.951, 1.007], [8.112, 1.631, 4.986], [5.766, 7.168, 2.217], [2.798, 10.743, 6.859], [12.549, 5.23, 8.674], [2.633, 4.566, 4.229], [9.866, 10.222, 7.568], [5.793, 2.568, 2.974], [10.965, 5.415, 5.348], [9.116, 6.095, 1.087], [10.136, 2.559, 2.061], [13.541, 7.003, 12.73], [4.882, 3.982, 6.563]], "Se": [[7.653, 11.817, 14.008], [3.361, 3.175, 9.693], [9.782, 0.606, 6.653], [6.006, 4.184, 1.03], [5.086, 10.706, 7.483], [11.559, 1.571, 9.811], [5.266, 4.694, 4.289], [7.262, 7.155, 7.872], [3.519, 1.994, 6.358], [9.487, 0.444, 2.95], [8.1, 7.971, 2.251], [12.514, 7.501, 7.965], [9.587, 7.336, 5.571], [5.507, 11.663, 2.568], [6.469, 2.808, 11.793], [9.467, 2.641, 14.19], [8.792, 14.419, 11.803], [3.94, 5.898, 7.516], [14.342, 4.637, 13.726], [10.562, 4.362, 7.522], [6.458, 0.428, 0.372], [0.622, 7.478, 10.657], [4.327, 7.798, 10.164]], "Te": [[12.729, 2.68, 1.838], [6.439, 13.976, 5.272], [5.291, 8.649, 14.11], [2.281, 6.064, 2.086], [7.388, 10.235, 10.769], [13.673, 14.141, 7.007], [13.336, 6.071, 4.636], [13.65, 13.465, 2.798], [12.125, 10.334, 6.154], [7.941, 6.43, 11.843], [10.44, 10.78, 2.139], [11.45, 9.11, 11.614], [3.118, 1.818, 2.927], [3.6, 5.609, 12.622], [11.9, 13.501, 13.425], [0.047, 9.385, 2.974], [1.733, 12.767, 0.998], [2.744, 1.988, 0.202], [8.276, 10.753, 5.601], [1.458, 8.55, 6.807], [6.99, 2.975, 7.709], [12.836, 2.436, 4.648], [1.729, 12.088, 8.807], [3.617, 12.418, 13.393], [0.796, 0.896, 11.215], [0.117, 3.871, 7.95], [5.132, 14.213, 9.621], [2.615, 12.207, 4.696], [4.959, 8.604, 4.503], [11.671, 7.141, 0.956], [0.004, 11.407, 11.893], [11.702, 5.071, 11.146], [1.221, 8.608, 14.286], [10.199, 12.449, 8.996], [9.197, 4.544, 3.469]]}}, "structure_relaxed_by_dft": {"cubic_cell_side_angstrom": 14.477, "positions_angstrom": {"Ge": [[9.974, 12.08, 11.829], [1.949, 4.45, 0.007], [7.916, 9.057, 13.183], [4.282, 9.82, 11.597], [10.184, 7.229, 10.479], [3.436, 10.243, 2.87], [7.02, 2.58, 14.011], [0.068, 10.872, 0.084], [12.046, 8.47, 3.507], [6.548, 13.514, 12.589], [9.579, 7.71, 8.004], [13.183, 14.35, 9.923], [13.572, 5.36, 1.724], [6.617, 7.875, 9.954], [1.159, 3.702, 10.569], [12.837, 11.983, 8.565], [13.619, 9.092, 9.635], [4.221, 11.607, 9.596], [2.637, 0.79, 9.083], [1.765, 9.306, 11.807], [5.506, 0.872, 7.219], [9.276, 14.429, 14.301], [11.782, 1.951, 7.503], [3.052, 6.881, 5.387], [10.644, 11.922, 4.664], [11.39, 14.466, 4.936], [4.165, 2.699, 12.2], [5.464, 11.078, 0.308], [14.418, 11.547, 4.568], [12.535, 12.129, 0.967], [8.082, 1.668, 4.952], [5.889, 7.203, 2.242], [2.797, 10.736, 6.828], [12.607, 5.257, 8.62], [2.496, 4.451, 4.25], [9.907, 10.183, 7.591], [5.788, 2.496, 2.917], [10.929, 5.446, 5.302], [9.135, 6.298, 1.118], [10.073, 2.584, 2.098], [13.543, 7.046, 12.718], [4.828, 3.972, 6.529]], "Se": [[7.658, 11.73, 14.061], [3.495, 3.087, 9.782], [9.735, 0.644, 6.681], [6.03, 4.125, 1.002], [5.073, 10.733, 7.484], [11.623, 1.708, 9.908], [5.139, 4.643, 4.237], [7.22, 7.224, 7.797], [3.444, 1.972, 6.446], [9.464, 0.469, 3.023], [8.166, 8.165, 2.341], [12.552, 7.519, 7.925], [9.637, 7.442, 5.529], [5.516, 11.601, 2.559], [6.644, 2.948, 11.744], [9.511, 2.645, 14.194], [8.806, 14.388, 11.81], [3.894, 5.891, 7.478], [14.158, 4.678, 13.669], [10.572, 4.423, 7.511], [6.445, 0.409, 0.268], [0.679, 7.354, 10.7], [4.311, 7.767, 10.213]], "Te": [[12.685, 2.551, 1.935], [6.321, 14.066, 5.166], [5.264, 8.502, 14.147], [2.155, 5.988, 2.103], [7.445, 10.22, 10.735], [13.523, 14.092, 7.015], [13.312, 6.13, 4.596], [13.752, 13.561, 2.806], [12.201, 10.365, 6.232], [7.977, 6.426, 11.712], [10.512, 10.955, 2.167], [11.553, 9.207, 11.475], [3.076, 1.699, 2.934], [3.477, 5.327, 12.631], [11.96, 13.648, 13.336], [0.023, 9.465, 2.896], [1.813, 12.739, 0.929], [1.855, 1.882, 0.487], [8.396, 10.912, 5.594], [1.444, 8.547, 6.748], [6.967, 3.047, 7.66], [12.81, 2.536, 4.714], [1.684, 12.023, 8.79], [3.666, 12.388, 13.339], [0.859, 0.928, 11.221], [0.179, 3.867, 7.937], [5.243, 14.178, 9.628], [2.621, 12.197, 4.656], [4.987, 8.589, 4.516], [11.695, 7.342, 0.976], [0.022, 11.298, 11.875], [11.729, 5.155, 11.069], [1.229, 8.513, 14.273], [10.121, 12.432, 9.04], [9.119, 4.626, 3.497]]}}, "run_times": ["melt and quench on a learned NEP in LAMMPS, and an anneal on PET-MAD-S 1.6, 6 runs (100 atoms): 845 to 1,265 s each on 4 vCPUs (AMD EPYC).", "r²SCAN+rVV10 relaxation in VASP, 6 runs (100 atoms): 680 to 1,630 s each on 16 vCPUs (AMD EPYC, Intel Xeon).", "r²SCAN response to a field in VASP, 3 runs (100 atoms): 1,323 to 7,307 s each on 16 vCPUs (AMD EPYC, Intel Xeon).", "r²SCAN+rVV10 force constants in VASP, 2 runs (100 atoms): 595 to 1,056 s each on 16 vCPUs (AMD EPYC, Intel Xeon).", "r²SCAN+rVV10 elastic constants in VASP, 6 runs (100 atoms): 834 to 1,247 s each on 16 vCPUs (AMD EPYC).", "HSE06 levels in VASP, 4 runs (100 atoms): 160 to 351 s each on 16 vCPUs (AMD EPYC, Intel Xeon).", "r²SCAN optical spectrum in VASP, 4 runs (100 atoms): 342 to 907 s each on 16 vCPUs (AMD EPYC, Intel Xeon).", "r²SCAN response to a field in VASP, with no result: 158 s on 16 vCPUs (AMD EPYC)."]}